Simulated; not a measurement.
{"formula": "ZrIr3", "space_group": "Pm-3m", "property": "surface energy and work function", "of": {"face": "(1 1 0)", "terminations": ["ZrIr, with 2 Ir at 1.40 Å beneath it as cut", "2 Ir, with ZrIr at 1.40 Å beneath it as cut"]}, "method": {"name": "r²SCAN on a slab", "program": "dft", "known_error": "In our r²SCAN tests, work functions were 0.2 eV too low on average and up to 0.7 (37 faces of 16 crystals), and five elements' mean surface energies within 21% of measurement; compounds' are untested."}, "notes": ["The surface stress is rough: in our test on one face of a metal, it went from 0.8 to 1.9 N/m with the mesh and the thickness.", "The cut breaks 27.1 Ir–Ir (2.80 Å) and 27.1 Zr–Ir (2.80 Å) bonds per nm², for the two new faces together.", "The slab's two sides differ, so its energy and stress are their means, and any pair of numbers is in the order of the terminations.", "The slab is bare and stoichiometric. A learned potential (PET-OMat) chose its cut and starting positions, from which r²SCAN relaxed it, with its middle held. A reconstruction may have been missed, and no other thickness was tried.", "The values leave out spin–orbit coupling."], "values": {"mean_surface_energy_J_per_m2": 2.89, "work_function_eV": [3.83, 4.66], "mean_tensile_surface_stress_averaged_over_directions_N_per_m": 2.1, "outer_atoms_move_out_from_slab_middle_A": [{"Zr": -0.11, "Ir": -0.16}, {"Ir": -0.16}]}, "structure": {"cell": {"a": 3.955}, "sites": [["Zr", "1a", 0, 0, 0], ["Ir", "3c", 0, 0.5, 0.5]], "relaxed_in": "r²SCAN", "starting_structure": "a measured one from the Crystallography Open Database", "slab": {"atoms": 24, "thickness_A": 16.8, "surface_cell": {"a": 3.96, "b": 5.59, "gamma": 90.0}}}, "ground_state": {"method": "r²SCAN", "program": "dft", "energy_above_hull_meV_per_atom": 0, "magnetic_order": "none"}, "notes_on_the_results": {"notes": ["Another cut of this face gives 2.87 J/m²."]}, "run_times": {"this_property": ["The learned potential PET-OMat, first guess at the structure, which DFT may not use (4 atoms): 9 s on 4 vCPUs (AMD EPYC).", "The learned potential PET-OMat, screening and relaxations of candidate slabs, 3 runs (at most 112 atoms): from 24 s (1 face) to 61 s (8 faces) on 16 vCPUs (AMD EPYC), summing to 1.9 min.", "r²SCAN relaxation in a fixed cell, 5 runs (cell with vacuum): from 16 s (28 atoms, 49 k-points, 5 steps) to 72 s (48 atoms, 35 k-points, 5 steps) on 16 vCPUs (AMD EPYC), summing to 3.2 min.", "r²SCAN single point, 4 runs (cell with vacuum): from 20 s (28 atoms, 100 k-points) to 72 s (48 atoms, 70 k-points) on 16 vCPUs (AMD EPYC), summing to 2.9 min.", "r²SCAN single point, 6 runs: from 10 s (4 atoms, 3,332 k-points) to 60 s (8 atoms, 1,680 k-points) on 4 vCPUs (AMD EPYC), summing to 3.0 min.", "Together these used 2.3 vCPU-hours.", "These runs were for 5 cuts of its faces together."]}}